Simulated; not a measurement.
{"subject": "A step of wet etching: the Si–Si bond of Si(SiH₃)(OH)₂–SiH₃, attacked in water by OH⁻, with 6 further water molecules", "context": "The cluster is a free molecule that stands for one site of silicon, with no lattice to hold it. The etchant is met in TMAH, KOH and ammonia baths. Clusters and etchants are crossed systematically, so this needn't be a workable etch, and one step's rate isn't a film's etch rate.", "cluster_smiles": "O[Si:1](O)([SiH3])[SiH3:2]", "etchant_smiles": "[OH-:3]", "numbered_atoms": "1 is the centre, 2 leaves it, and 3 or an atom like it attacks. Protons on N, O, S and halogens are free to move, so the names are of the starting forms.", "total_charge": -1, "method": {"search": "A learned potential (OrbMol-v2), with a correction for the solvent that we fitted to DFT, searched at random for the complexes, intermediates and saddles, with protons passing directly or by way of the other molecules. It kept only paths on which the named etchant breaks the named bond, though a water may bind the centre too, and which leave the cluster's other bonds whole. So an attack by another of the molecules, on another bond or on a capping group may be faster. Most of that search ran on a quicker network that we taught to copy the potential, which then refined the lowest. All structures are closed shells, so no path by way of radicals, or of the solid's own electrons and holes, was searched.", "structures_and_vibrations": "B3LYP-D4 in PySCF, in a C-PCM continuum of water with SMD's radii (but at least 2 Å for metals), then converged the lowest candidates, followed each saddle downhill to both its ends by relaxations in short steps, and gave the vibrations, by differences of its forces. Its basis is def2-SVP on H to F, and def2-TZVP on heavier atoms without the main groups' f functions, with diffuse functions on N, chalcogens and halogens. Every structure, vibration and energy here is from DFT or beyond. ", "energies": "Final energies are single points by PySCF, in the def2-TZVPD basis with density fitting, in SMD's continuum of water at 25 °C, with SMD18's radii for Br and I and at least 2 Å for each metal. Elements past Kr have def2's scalar-relativistic core potentials, and there is no other relativity, no spin–orbit coupling and no counterpoise correction. The second continuum is C-PCM, with 1.2 times the van der Waals radii (1.32 Å for H, and at least 2.4 Å for metals) and no surface tensions. The values in a vacuum are on the same structures. There most ions with two or more negative charges don't bind their last electrons, which only the basis holds in. CCSD(T) is a composite estimate of its basis limit in a vacuum, with ωB97M-V's solvation energy added: Hartree–Fock in quadruple zeta, MP2's correlation extrapolated from triple and quadruple zeta (both by PySCF), and Psi4's DLPNO-CCSD(T) less its local MP2 in triple zeta, with its normal cut-offs, but for a tight one on pairs and looser ones on triples. The bases are jun-cc-pV(n+d)Z for H, B to F and Al to Cl, cc-pwCVnZ for the d block, and aug-cc-pwCVnZ less its highest diffuse shell for the heavier p block, with core potentials from Cu on. The d block's outer cores and the heavier p block's d shells are correlated, and other cores are frozen. On 14 small reactions of ours, the local approximation was 0.014 eV (0.6% of their mean size) from canonical CCSD(T) on average, and at most 0.04 eV (3%), and bound every complex a little too weakly.", "charges_and_bond_orders": "Charges, Wiberg's bond orders (both in intrinsic atomic orbitals) and frontier levels are ωB97M-V's in SMD. Atoms are numbered by their lines in that point's own structure, and angles are in degrees.", "free_energies": "A free energy adds to each method's energy the zero-point and thermal terms of a rigid rotor and harmonic oscillator, with Grimme's free-rotor entropy for soft modes, at 1 mol/L. Each state is the lowest arrangement that was found for it, with no symmetry number or entropy of conformers, so values are for one bond. Changes of conformer and of hydrogen bonds, the moves of protons away from an intermediate's centre or within the reactants' and products' complexes, and a metal's uptake of water are all taken to be fast.", "barriers_and_rates": "The barrier is the largest rise in free energy along the path, from the separate reactants, their complex, or any intermediate that is reached before that rise's top. B3LYP-D4, with estimated thermal terms, judges which minima off the path are so reached. But where such a minimum seemed deep enough to raise the barrier, and its way in lay within about 30 kJ/mol of that top, ωB97M-V at 25 °C settles it for all methods. Every method's barrier is along the path that is lowest by ωB97M-V, which needn't be its own lowest. Rates are Eyring's, with no tunnelling or recrossing. The continuum is that of pure water at 25 °C at every temperature, which is a rough stand-in for a hot or concentrated bath, and its own entropy is counted in the energy. Bringing molecules together costs a gas's entropy here, so a barrier from the separate reactants probably grows too fast with temperature, by roughly 15 kJ/mol in 100 K, and these rates give no reliable activation energy."}, "known_errors": "These calculations missed their check against measurements, in every method. On 31 measured rates of molecules in water, ωB97M-V's barriers are 13 kJ/mol (17%) off on average, which is over a hundredfold in rate. It orders 49 of 53 clearly different pairs of molecules' rates rightly, but its differences are about as far off as the measured ones are large. Against 19 etch rates of Si, Ge and their compounds, each taken as one site's barrier, it's 27 kJ/mol (30%) off, and orders only 16 of 21 clear pairs rightly, so it doesn't predict selectivities. Its 22 activation energies are 30 kJ/mol (51%) too low on average. No molecule tested an oxidation, fluoride's attack on Si, or any bond of Si or Ge but Si–O, and nothing tested HfO₂, ZrO₂, a low-k film or any III–V compound but AlN. For Si–Si and Si–H bonds, ωB97M-V's barriers are 4 kJ/mol (5%) off on average against five etch rates of silicon, in baths with no oxidant. Water's own path also runs in such a bath, so a barrier above water's doesn't mean that this etchant slows the step. In our own tests, three new searches in place of the one, with an earlier and less thorough way of following them up, moved 102 barriers by 4 kJ/mol (6%) on average, 13 of them by over 10, and by at most 26. Converging and vibrating the structures again in a triple-zeta basis on every atom moved 21 smaller cases' barriers by 1.2 kJ/mol (1.4%) on average, and by at most 4. The forces leave out the grid's response. Adding it, on a finer grid, moved 34 structures' free energies by 0.3 kJ/mol on average (0.4% of a typical barrier), and by at most 3.", "separate_reactants": {"about": "The zero of every level is the cluster alone at 1 mol/L, and the etchant together with its waters at 1 mol/L, each in the continuum. The etchant's waters are arranged as in a further search, for forms with fewer hydrogen bonds, whose softer vibrations lower the free energy. ", "cluster": {"centre": "Si2", "centre's_charge": 1.08, "centre's_neighbours": [{"atoms": "Si2–Si5", "group": "SiH₃, which leaves", "length_ang": 2.353, "bond_order": 0.93, "charge": 0.33}, {"atoms": "Si2–O1", "group": "OH", "length_ang": 1.664, "bond_order": 0.75, "charge": -0.91, "hydrogen_bonds_accepted": 0, "angle_from_the_leaving_atom": 111}, {"atoms": "Si2–O3", "group": "OH", "length_ang": 1.664, "bond_order": 0.75, "charge": -0.91, "hydrogen_bonds_accepted": 0, "angle_from_the_leaving_atom": 104}, {"atoms": "Si2–Si4", "group": "SiH₃", "length_ang": 2.353, "bond_order": 0.93, "charge": 0.33, "angle_from_the_leaving_atom": 115}], "highest_filled_eV": -9.265, "lowest_empty_eV": 0.773}, "etchant_with_its_waters": {"molecules": "OH⁻ + 6 H₂O", "highest_filled_eV": -10.06}}, "mechanism": "associative: the centre takes a new group, and the bond breaks afterwards", "lowest_path_found": [{"point": "the reactants' complex", "molecules": "Si₃H₇O₂⁻ + 7 H₂O", "free_energy_at_25_C_kJ_per_mol": {"ωB97M-V": -17.7, "PBE0-D3(BJ)": -23.7, "r²SCAN-D4": -26.5, "LC-ωPBE-D3(BJ)": -12.0, "ωB97M-V in C-PCM": -24.8}, "energy_without_thermal_terms_by_ωB97M-V_kJ_per_mol": -98.1, "centre": "Si2", "centre's_charge": 1.07, "centre's_neighbours": [{"atoms": "Si2–Si5", "group": "SiH₃, which leaves", "length_ang": 2.361, "bond_order": 0.91, "charge": 0.3}, {"atoms": "Si2–O1", "group": "O", "length_ang": 1.613, "bond_order": 0.9, "charge": -1.02, "hydrogen_bonds_accepted": 3, "angle_from_the_leaving_atom": 112}, {"atoms": "Si2–O3", "group": "OH", "length_ang": 1.678, "bond_order": 0.72, "charge": -0.9, "hydrogen_bonds_accepted": 1, "angle_from_the_leaving_atom": 104}, {"atoms": "Si2–Si4", "group": "SiH₃", "length_ang": 2.366, "bond_order": 0.9, "charge": 0.28, "angle_from_the_leaving_atom": 112}], "imaginary_modes_counted_as_real_per_cm": ["8i"]}, {"point": "saddle 1", "what": "Between the two ends of its descents, Si2–O6 forms, H14 moves from O8 to O3 and H25 moves from O6 to O8.", "unstable_mode_per_cm": "550i", "that_mode_mostly_changes": ["O6–H25", "O8–H25"], "free_energy_at_25_C_kJ_per_mol": {"ωB97M-V": 35.6, "PBE0-D3(BJ)": 36.0, "r²SCAN-D4": 30.2, "LC-ωPBE-D3(BJ)": 40.5, "ωB97M-V in C-PCM": 28.1}, "energy_without_thermal_terms_by_ωB97M-V_kJ_per_mol": -37.9, "centre": "Si2", "centre's_charge": 1.06, "centre's_neighbours": [{"atoms": "Si2–Si5", "group": "SiH₃, which leaves", "length_ang": 2.351, "bond_order": 0.93, "charge": 0.33}, {"atoms": "Si2–O1", "group": "OH", "length_ang": 1.697, "bond_order": 0.68, "charge": -0.88, "hydrogen_bonds_accepted": 1, "angle_from_the_leaving_atom": 109}, {"atoms": "Si2–O3", "group": "OH", "length_ang": 1.667, "bond_order": 0.73, "charge": -0.9, "hydrogen_bonds_accepted": 1, "angle_from_the_leaving_atom": 111}, {"atoms": "Si2–Si4", "group": "SiH₃", "length_ang": 2.342, "bond_order": 0.93, "charge": 0.34, "angle_from_the_leaving_atom": 115}, {"atoms": "Si2–O6", "group": "OH", "length_ang": 2.679, "bond_order": 0.1, "charge": -0.87, "hydrogen_bonds_accepted": 2, "angle_from_the_leaving_atom": 77}], "other_changing_bonds": [{"atoms": "O6–H25", "length_ang": 1.285, "bond_order": 0.37}, {"atoms": "O8–H14", "length_ang": 1.672, "bond_order": 0.13}, {"atoms": "O8–H25", "length_ang": 1.149, "bond_order": 0.49}]}, {"point": "intermediate 1", "what": "an adduct", "molecules": "Si₃H₉O₃⁻ + 6 H₂O", "free_energy_at_25_C_kJ_per_mol": {"ωB97M-V": 9.5, "PBE0-D3(BJ)": 14.0, "r²SCAN-D4": 8.4, "LC-ωPBE-D3(BJ)": 25.4, "ωB97M-V in C-PCM": -0.3}, "energy_without_thermal_terms_by_ωB97M-V_kJ_per_mol": -83.0, "centre": "Si2", "centre's_charge": 1.22, "centre's_neighbours": [{"atoms": "Si2–Si5", "group": "SiH₃, which leaves", "length_ang": 2.384, "bond_order": 0.85, "charge": 0.24}, {"atoms": "Si2–O1", "group": "OH", "length_ang": 1.715, "bond_order": 0.65, "charge": -0.89, "hydrogen_bonds_accepted": 1, "angle_from_the_leaving_atom": 122}, {"atoms": "Si2–O3", "group": "OH", "length_ang": 1.699, "bond_order": 0.68, "charge": -0.89, "hydrogen_bonds_accepted": 1, "angle_from_the_leaving_atom": 119}, {"atoms": "Si2–Si4", "group": "SiH₃", "length_ang": 2.476, "bond_order": 0.75, "charge": 0.14, "angle_from_the_leaving_atom": 90}, {"atoms": "Si2–O12", "group": "OH", "length_ang": 1.808, "bond_order": 0.5, "charge": -0.9, "hydrogen_bonds_accepted": 1, "angle_from_the_leaving_atom": 91}]}, {"point": "saddle 2", "what": "Between the two ends of its descents, Si2–Si5 breaks.", "unstable_mode_per_cm": "109i", "that_mode_mostly_changes": ["Si2–Si5"], "free_energy_at_25_C_kJ_per_mol": {"ωB97M-V": 14.7, "PBE0-D3(BJ)": 18.3, "r²SCAN-D4": 16.3, "LC-ωPBE-D3(BJ)": 36.2, "ωB97M-V in C-PCM": 8.8}, "energy_without_thermal_terms_by_ωB97M-V_kJ_per_mol": -74.4, "centre": "Si2", "centre's_charge": 1.39, "centre's_neighbours": [{"atoms": "Si2–Si5", "group": "SiH₃, which leaves", "length_ang": 2.986, "bond_order": 0.38, "charge": -0.15}, {"atoms": "Si2–O1", "group": "OH", "length_ang": 1.722, "bond_order": 0.59, "charge": -0.86, "hydrogen_bonds_accepted": 2, "angle_from_the_leaving_atom": 177}, {"atoms": "Si2–O3", "group": "OH", "length_ang": 1.686, "bond_order": 0.67, "charge": -0.85, "hydrogen_bonds_accepted": 2, "angle_from_the_leaving_atom": 84}, {"atoms": "Si2–Si4", "group": "SiH₃", "length_ang": 2.328, "bond_order": 0.91, "charge": 0.29, "angle_from_the_leaving_atom": 80}, {"atoms": "Si2–O6", "group": "OH", "length_ang": 1.67, "bond_order": 0.73, "charge": -0.9, "hydrogen_bonds_accepted": 0, "angle_from_the_leaving_atom": 84}]}, {"point": "intermediate 2", "what": "an intermediate with the bond broken and a new group on the centre", "molecules": "Si₂H₆O₃ + SiH₃⁻ + 6 H₂O", "free_energy_at_25_C_kJ_per_mol": {"ωB97M-V": -17.7, "PBE0-D3(BJ)": -11.4, "r²SCAN-D4": -17.5, "LC-ωPBE-D3(BJ)": 7.1, "ωB97M-V in C-PCM": -26.6}, "energy_without_thermal_terms_by_ωB97M-V_kJ_per_mol": -94.8, "centre": "Si2", "centre's_charge": 1.51, "centre's_neighbours": [{"atoms": "Si2–Si5", "group": "SiH₃, which leaves", "length_ang": 4.109, "bond_order": 0, "charge": -0.27}, {"atoms": "Si2–O1", "group": "OH", "length_ang": 1.645, "bond_order": 0.77, "charge": -0.91, "hydrogen_bonds_accepted": 1, "angle_from_the_leaving_atom": 48}, {"atoms": "Si2–O3", "group": "OH", "length_ang": 1.652, "bond_order": 0.74, "charge": -0.91, "hydrogen_bonds_accepted": 1, "angle_from_the_leaving_atom": 143}, {"atoms": "Si2–Si4", "group": "SiH₃", "length_ang": 2.343, "bond_order": 0.91, "charge": 0.3, "angle_from_the_leaving_atom": 72}, {"atoms": "Si2–O6", "group": "OH", "length_ang": 1.652, "bond_order": 0.74, "charge": -0.91, "hydrogen_bonds_accepted": 1, "angle_from_the_leaving_atom": 102}], "imaginary_modes_counted_as_real_per_cm": ["20i"]}, {"point": "saddle 3", "what": "Between the two ends of its descents, H13 moves from O1 to Si5.", "unstable_mode_per_cm": "1017i", "that_mode_mostly_changes": ["O1–H13", "Si5–H13"], "free_energy_at_25_C_kJ_per_mol": {"ωB97M-V": -12.8, "PBE0-D3(BJ)": -10.6, "r²SCAN-D4": -22.3, "LC-ωPBE-D3(BJ)": 8.2, "ωB97M-V in C-PCM": -23.1}, "energy_without_thermal_terms_by_ωB97M-V_kJ_per_mol": -81.9, "centre": "Si2", "centre's_charge": 1.52, "centre's_neighbours": [{"atoms": "Si2–Si5", "group": "SiH₃, which leaves", "length_ang": 4.112, "bond_order": 0, "charge": -0.07}, {"atoms": "Si2–O1", "group": "OH", "length_ang": 1.619, "bond_order": 0.84, "charge": -0.96, "hydrogen_bonds_accepted": 1, "angle_from_the_leaving_atom": 41}, {"atoms": "Si2–O3", "group": "OH", "length_ang": 1.66, "bond_order": 0.72, "charge": -0.91, "hydrogen_bonds_accepted": 1, "angle_from_the_leaving_atom": 119}, {"atoms": "Si2–Si4", "group": "SiH₃", "length_ang": 2.349, "bond_order": 0.89, "charge": 0.27, "angle_from_the_leaving_atom": 71}, {"atoms": "Si2–O6", "group": "OH", "length_ang": 1.661, "bond_order": 0.71, "charge": -0.91, "hydrogen_bonds_accepted": 1, "angle_from_the_leaving_atom": 129}], "other_changing_bonds": [{"atoms": "O1–H13", "length_ang": 1.181, "bond_order": 0.44}, {"atoms": "Si5–H13", "length_ang": 1.902, "bond_order": 0.48}]}, {"point": "the products' complex", "molecules": "Si₂H₅O₃⁻ + SiH₄ + 6 H₂O", "free_energy_at_25_C_kJ_per_mol": {"ωB97M-V": -131.0, "PBE0-D3(BJ)": -113.4, "r²SCAN-D4": -129.8, "LC-ωPBE-D3(BJ)": -115.7, "ωB97M-V in C-PCM": -132.3}, "energy_without_thermal_terms_by_ωB97M-V_kJ_per_mol": -201.7, "centre": "Si2", "centre's_charge": 1.53, "centre's_neighbours": [{"atoms": "Si2–Si5", "group": "SiH₄, which leaves", "length_ang": 4.21, "bond_order": 0, "charge": 0.57}, {"atoms": "Si2–O1", "group": "O", "length_ang": 1.603, "bond_order": 0.9, "charge": -1.03, "hydrogen_bonds_accepted": 3}, {"atoms": "Si2–O3", "group": "OH", "length_ang": 1.658, "bond_order": 0.72, "charge": -0.94, "hydrogen_bonds_accepted": 0}, {"atoms": "Si2–Si4", "group": "SiH₃", "length_ang": 2.359, "bond_order": 0.85, "charge": 0.23}, {"atoms": "Si2–O9", "group": "OH", "length_ang": 1.659, "bond_order": 0.72, "charge": -0.95, "hydrogen_bonds_accepted": 0}]}], "barrier": {"at_25_C_kJ_per_mol": {"ωB97M-V": 53.3, "PBE0-D3(BJ)": 59.7, "r²SCAN-D4": 56.7, "LC-ωPBE-D3(BJ)": 52.5, "ωB97M-V in C-PCM": 52.9}, "range_over_the_methods_kJ_per_mol": 7.2, "that_range_as_percent_of_ωB97M-V's_barrier": 14, "by_ωB97M-V_it_runs": "from the reactants' complex to saddle 1", "its_parts_by_ωB97M-V_kJ_per_mol": {"energy_in_a_vacuum": 96.7, "the_continuum": -36.5, "zero_point_energy": -11.9, "thermal_enthalpy": -2.4, "minus_T_times_entropy": 7.4}, "the_same_rise_by_the_structures'_B3LYP-D4_kJ_per_mol": 63.9}, "rates": [{"celsius": 25, "barrier_by_ωB97M-V_kJ_per_mol": 53.3, "log10_of_the_rate_per_second_with_1_mol_per_L_of_etchant": {"ωB97M-V": 3.5, "PBE0-D3(BJ)": 2.3, "r²SCAN-D4": 2.9, "LC-ωPBE-D3(BJ)": 3.6, "ωB97M-V in C-PCM": 3.5}, "log10_of_the_dilute_rate_constant_from_the_separate_reactants_by_ωB97M-V_L_per_mol_s": 6.6}, {"celsius": 80, "barrier_by_ωB97M-V_kJ_per_mol": 54.1, "log10_of_the_rate_per_second_with_1_mol_per_L_of_etchant": {"ωB97M-V": 4.9, "PBE0-D3(BJ)": 3.9, "r²SCAN-D4": 4.4, "LC-ωPBE-D3(BJ)": 5.0, "ωB97M-V in C-PCM": 4.9}}], "net_reaction": {"about": "That bond's reaction with the neutral reagent, between separate molecules in the continuum with no explicit water, each at 1 mol/L but for water, which is pure. Against eight measured equilibria, ωB97M-V's net reactions are 28 kJ/mol (109%) too favourable for the four in which HF replaces a borate's OH, and 6 (47%) off on average for the rest.", "smiles": "O + O[Si](O)([SiH3])[SiH3] >> O[Si](O)(O)[SiH3] + [SiH4]", "free_energy_at_25_C_kJ_per_mol": {"ωB97M-V": -127.6, "PBE0-D3(BJ)": -106.6, "r²SCAN-D4": -122.2, "LC-ωPBE-D3(BJ)": -113.1, "CCSD(T)": -122.5, "ωB97M-V in C-PCM": -131.7}, "energy_without_thermal_terms_by_ωB97M-V_kJ_per_mol": -112.7}, "starts_in_the_search": 9524, "series": ["Si–SiH₃, with OH or SiH₃ on the centre, in which what changes is the number of SiH₃ groups on the centre", "Si(SiH₃)–SiH₃, with H or OH on the centre, in which what changes is the number of OH groups on the centre", "Si(SiH₃)–SiH₃, with OH or F on the centre, in which what changes is the number of F groups on the centre", "M(OH)₂ with two M′H₃ groups, one of which leaves, in which what changes is the elements M and M′", "Si(SiH₃)(OH)₂–SiH₃ with each etchant"], "structures_ang": {"the separate cluster": ["O -1.272 -1.494 0.429", "Si -0.250 -0.180 0.429", "O -0.117 0.490 1.946", "Si -1.259 1.321 -1.077", "Si 1.951 -0.820 -0.104", "H -1.014 -2.288 0.924", "H -0.899 0.903 2.347", "H -2.605 1.724 -0.587", "H -0.422 2.542 -1.217", "H -1.409 0.693 -2.417", "H 2.867 0.349 -0.034", "H 1.998 -1.378 -1.482", "H 2.433 -1.861 0.844"], "the reactants' complex": ["O -0.533 0.092 -0.939", "Si -0.603 -1.370 -0.263", "O 0.194 -1.433 1.213", "Si 0.405 -2.945 -1.713", "Si -2.821 -1.979 0.271", "O 2.689 -0.359 1.097", "O -1.277 2.110 0.561", "O 1.284 3.208 0.416", "O -0.687 0.670 2.883", "O 1.917 1.016 -1.200", "O 1.907 1.760 2.736", "O -1.445 0.452 -3.422", "H 0.975 0.654 -1.185", "H -0.427 -0.148 2.406", "H 1.844 -2.623 -1.937", "H 0.341 -4.341 -1.192", "H -0.257 -2.946 -3.049", "H -3.655 -2.057 -0.962", "H -3.457 -0.978 1.174", "H -2.906 -3.306 0.944", "H 1.622 2.550 -0.231", "H -1.058 1.340 -0.056", "H -2.127 2.465 0.262", "H 0.326 2.989 0.467", "H 1.755 2.359 1.967", "H -1.023 1.248 2.161", "H 1.143 -1.127 1.195", "H 2.217 0.962 -2.119", "H 2.586 0.080 0.222", "H 1.009 1.394 2.915", "H 2.516 0.371 1.740", "H -1.344 -0.403 -3.865", "H -1.108 0.294 -2.494"], "saddle 1": ["O -0.174 0.365 3.054", "Si 0.037 0.844 1.439", "O -1.247 0.099 0.682", "Si 2.170 -0.006 0.978", "Si -0.139 3.185 1.320", "O 0.659 1.364 -1.115", "O -0.978 -2.665 0.772", "O -1.677 1.178 -1.712", "O 1.022 -0.733 -2.755", "O 0.159 -2.395 3.339", "O 0.594 -3.185 -1.489", "O -1.526 -0.276 -3.952", "H -0.990 0.643 3.498", "H -1.523 0.464 -0.208", "H 2.764 -0.648 2.192", "H 3.098 1.091 0.595", "H 2.176 -1.039 -0.085", "H 1.178 3.793 0.984", "H -1.123 3.614 0.291", "H -0.574 3.778 2.619", "H 1.111 2.183 -1.359", "H -1.159 -1.702 0.670", "H -0.536 -2.714 1.648", "H -2.147 2.024 -1.678", "H -0.567 1.380 -1.497", "H 0.975 0.045 -2.129", "H 0.197 -0.651 -3.280", "H 0.067 -1.414 3.334", "H 1.114 -2.551 3.396", "H 0.751 -2.300 -1.894", "H 0.074 -3.004 -0.674", "H -2.099 -1.050 -3.843", "H -1.688 0.282 -3.141"], "intermediate 1": ["O 1.135 1.523 0.801", "Si 1.525 -0.136 0.608", "O 0.565 -1.099 -0.411", "Si 2.924 0.543 -1.318", "Si 3.443 -1.109 1.637", "O -2.064 0.080 2.122", "O -3.026 1.479 -0.067", "O -0.655 2.475 -1.142", "O -2.985 -0.691 -1.862", "O -1.967 -2.090 0.338", "O -0.516 0.104 -2.624", "O 0.521 -0.464 2.076", "H 0.643 1.709 1.617", "H -0.245 -1.502 -0.018", "H 4.235 1.141 -0.883", "H 3.352 -0.580 -2.222", "H 2.383 1.574 -2.270", "H 3.207 -2.143 2.694", "H 4.256 -0.040 2.295", "H 4.359 -1.741 0.638", "H -2.378 0.153 3.035", "H -3.154 0.746 -0.707", "H -2.712 1.032 0.752", "H 0.021 2.196 -0.483", "H -1.512 2.199 -0.736", "H -3.572 -0.962 -2.583", "H -2.121 -0.429 -2.282", "H -2.399 -1.713 -0.460", "H -2.160 -1.435 1.041", "H -0.554 1.017 -2.252", "H -0.063 -0.395 -1.902", "H -1.072 -0.066 2.172", "H 0.584 -1.376 2.394"], "saddle 2": ["O -1.665 -0.041 0.101", "Si -0.792 -1.484 0.449", "O 0.683 -0.672 0.530", "Si -1.223 -2.808 -1.416", "Si 0.837 -3.895 1.118", "O -1.567 -1.822 1.889", "O -0.915 1.323 -2.245", "O 1.091 1.742 1.952", "O 1.760 0.776 -1.665", "O -1.513 2.461 1.330", "O -0.591 3.794 -0.971", "O 2.035 3.143 -0.180", "H -2.620 -0.177 0.005", "H 1.982 1.631 -1.236", "H 0.042 -2.998 -2.177", "H -1.717 -4.146 -0.995", "H -2.230 -2.256 -2.379", "H 0.193 -4.668 2.257", "H 2.236 -3.733 1.689", "H 1.088 -5.030 0.148", "H 1.022 0.862 1.522", "H -1.255 0.841 -1.459", "H 0.052 1.134 -2.209", "H 0.168 2.085 1.879", "H -0.758 2.983 -1.508", "H 1.432 0.225 -0.923", "H 1.407 -1.280 0.749", "H -1.611 1.563 0.939", "H -1.265 3.023 0.559", "H 0.359 3.722 -0.737", "H -1.293 -2.649 2.312", "H 2.832 3.663 0.003", "H 1.797 2.688 0.671"], "intermediate 2": ["O -1.837 -0.075 0.375", "Si -0.400 -0.866 0.257", "O 0.367 -0.479 1.667", "Si -0.630 -3.184 0.003", "Si -4.092 -1.576 -1.402", "O 0.471 -0.336 -1.043", "O 3.194 -0.116 -0.605", "O 0.350 2.254 -1.676", "O 0.681 2.315 1.965", "O -1.581 2.657 0.292", "O 2.589 2.605 -0.050", "O 2.938 -1.243 1.870", "H -2.602 -0.481 -0.189", "H 0.588 1.338 1.967", "H -1.145 -3.536 -1.346", "H 0.692 -3.848 0.180", "H -1.560 -3.736 1.023", "H -5.524 -1.092 -1.617", "H -4.433 -3.006 -0.991", "H -3.764 -1.870 -2.862", "H 0.386 0.627 -1.319", "H 3.767 -0.425 -1.323", "H 2.922 1.698 -0.216", "H -0.377 2.551 -1.085", "H 1.173 2.502 -1.190", "H -0.115 2.612 1.475", "H 1.307 -0.787 1.792", "H -1.838 1.705 0.341", "H -2.403 3.167 0.342", "H 1.988 2.514 0.728", "H 2.268 -0.302 -0.893", "H 3.417 -0.722 2.533", "H 3.206 -0.865 0.998"], "saddle 3": ["O -1.662 -0.114 -0.290", "Si -0.244 -0.885 -0.163", "O 0.335 -0.669 1.377", "Si -0.456 -3.178 -0.627", "Si -4.219 -1.781 -0.721", "O 0.825 -0.208 -1.239", "O 3.333 0.330 -0.313", "O 0.443 2.544 -1.764", "O 0.366 2.058 2.090", "O -1.619 2.533 0.151", "O 2.358 2.770 0.278", "O 2.909 -1.378 1.764", "H -2.646 -0.746 -0.453", "H 0.369 1.086 1.942", "H -0.897 -3.413 -2.029", "H 0.851 -3.870 -0.446", "H -1.441 -3.835 0.276", "H -5.521 -1.065 -1.028", "H -4.674 -2.672 0.418", "H -4.204 -2.791 -1.852", "H 0.540 1.568 -1.707", "H 4.112 0.383 -0.887", "H 3.087 1.269 -0.079", "H -0.336 2.721 -1.194", "H 1.760 2.826 -0.504", "H -0.380 2.365 1.530", "H 1.259 -0.980 1.581", "H -1.761 1.559 -0.010", "H -2.501 2.932 0.201", "H 1.730 2.555 1.010", "H 1.775 -0.116 -0.971", "H 3.274 -1.038 2.595", "H 3.232 -0.760 1.064"], "the products' complex": ["O -0.313 0.404 0.002", "Si 0.036 -1.161 0.031", "O 0.642 -1.691 1.480", "Si -1.888 -2.432 -0.465", "Si 3.002 0.831 2.258", "O 1.239 2.048 -1.363", "O -2.204 1.250 -1.629", "O 1.271 0.001 -3.253", "O 1.237 -1.596 -1.027", "O -0.636 -0.635 3.672", "O -1.278 1.544 2.166", "O -1.440 -0.090 -3.872", "H 2.101 2.095 -0.922", "H 0.198 -1.356 2.297", "H -2.346 -2.247 -1.873", "H -1.669 -3.897 -0.283", "H -3.042 -2.064 0.407", "H 1.693 1.423 2.616", "H 3.201 -0.440 2.994", "H 4.080 1.780 2.639", "H 0.684 1.441 -0.785", "H -3.056 0.963 -1.270", "H -1.514 0.916 -0.976", "H 1.325 0.810 -2.691", "H 0.327 -0.034 -3.538", "H 1.265 -1.089 -1.879", "H 3.067 0.589 0.798", "H 0.002 -0.393 4.360", "H -0.880 0.222 3.233", "H -0.701 2.296 2.370", "H -0.895 1.141 1.325", "H -1.782 0.383 -3.069", "H -1.725 -1.009 -3.751"]}, "run_times": ["search by a learned potential (OrbMol-v2) plus a model of solvation (33 atoms): 652 s on 32 vCPUs (AMD EPYC).", "convergence of saddles, with the descents to their ends, by B3LYP-D4 in C-PCM water, in PySCF, 4 runs (33 atoms): 938 to 2,016 s each on 16 vCPUs (AMD EPYC, Intel Xeon).", "relaxation of the lowest candidates by B3LYP-D4 in C-PCM water, in PySCF, 4 runs (33 atoms): 481 to 758 s each on 16 vCPUs (Intel Xeon).", "vibrations by B3LYP-D4 in C-PCM water, in PySCF, 7 runs (33 atoms): 788 to 1,134 s each on 32 vCPUs (AMD EPYC, Intel Xeon).", "def2-TZVPD single points in PySCF, in four functionals in SMD water, and in ωB97M-V also in C-PCM and a vacuum, 9 runs (33 atoms): 580 to 944 s each on 8 vCPUs (AMD EPYC, Intel Xeon).", "search by a learned potential (OrbMol-v2) plus a model of solvation, 3 runs (11 to 20 atoms): 25 to 803 s each on 16 vCPUs (AMD EPYC).", "relaxation of the lowest candidates by B3LYP-D4 in C-PCM water, in PySCF, 5 runs (3 to 20 atoms): 15 to 267 s each on 4 vCPUs (AMD EPYC).", "vibrations by B3LYP-D4 in C-PCM water, in PySCF, 4 runs (3 to 13 atoms): 7 to 368 s each on 4 vCPUs (AMD EPYC).", "vibrations by B3LYP-D4 in C-PCM water, in PySCF (20 atoms): 323 s on 16 vCPUs (AMD EPYC).", "search by a learned potential (OrbMol-v2) plus a model of solvation, 2 runs (3 to 5 atoms): 10 to 16 s each on 4 vCPUs (AMD EPYC).", "def2-TZVPD single points in PySCF, in four functionals in SMD water, and in ωB97M-V also in C-PCM and a vacuum, 5 runs (3 to 20 atoms): 18 to 290 s each on 4 vCPUs (AMD EPYC, Intel Xeon)."]}